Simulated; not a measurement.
{"formula": "WMo3", "space_group": "Fm-3m", "property": "thermal expansion", "method": {"name": "the quasi-harmonic approximation to first order (Grüneisen's relation), by finite displacements in r²SCAN", "program": "Our DFT code for the forces and stresses, with our own scripts for the phonons and their sums", "known_error": "In our test of r²SCAN on 24 metals, mostly elements, the mean coefficient near 300 K was typically 10% from the measured one, and nine in ten were within 27%."}, "notes": ["The phonons are frozen waves at 3 special wavevectors, in supercells of up to 16 atoms, with the crystal pulled and pushed by up to 0.8%.", "The modes and the stiffness are kept as at 0 K, so above 300 K a real crystal's coefficient usually rises further than these do.", "The full quasi-harmonic approximation, which lets the crystal soften as it swells and here, as a simplification, takes each frequency as a straight line in the strain, is no surer than the first order.", "In our test, a finer set of wavevectors typically moved the Grüneisen parameter of a group of modes by under 0.1, but by up to 0.4, and its mean frequency by up to 6%.", "The listed modes are at the volume of 0 K, and their Grüneisen parameters are for pressure from all sides. A single mode's is less sure than a group's, above all at a low frequency.", "Left out are defects, melting and other changes of phase, and any anharmonicity beyond the modes' shift with strain.", "A mean coefficient is over the directions, and at one temperature unless a range is named. The bulk moduli are Reuss's bound. Those at 0 and 300 K are the static lattice's at those temperatures' volumes, so they have only the softening that comes from swelling. The modes are grouped by frequency, and their Grüneisen parameters are weighted by heat capacity. Those, the thermal pressures and any compliances are at the volume of 0 K with zero-point motion, and the mean coefficient is the thermal pressure over three times the modulus there.", "Wavevectors q are in the reciprocal axes of the conventional cell.", "The values leave out spin–orbit coupling."], "structure": {"cell": {"a": 6.311}, "sites": [["W", "4a", 0, 0, 0], ["Mo", "4b", 0.5, 0.5, 0.5], ["Mo", "8c", 0.25, 0.25, 0.25]], "relaxed_in": "r²SCAN", "starting_structure": "a calculated one from the Open Quantum Materials Database"}, "values": {"mean_linear_expansion_at_300_K_1e-6_per_K": 4.8, "mean_linear_expansion_by_temperature_1e-6_per_K": {"100 K": 2.9, "200 K": 4.4, "300 K": 4.8, "400 K": 5.0, "500 K": 5.1, "700 K": 5.2, "1000 K": 5.2, "1300 K": 5.2}, "mean_linear_expansion_from_300_to_1000_K_1e-6_per_K": 5.1, "fully_quasi_harmonic_expansion_at_300_K_1e-6_per_K": 5.0, "mean_gruneisen_parameter_at_300_K": 1.65, "mean_frequency_by_third_of_the_modes_cm-1": {"lowest": 136, "middle": 194, "highest": 240}, "gruneisen_parameter_by_third_of_the_modes": {"lowest": 1.6, "middle": 1.5, "highest": 1.9}, "part_of_mean_expansion_by_third_of_the_modes_1e-6_per_K": {"lowest": 1.6, "middle": 1.5, "highest": 1.8}, "thermal_pressure_at_300_K_MPa_per_K": 4.1, "zero_point_swelling_percent_of_volume": 0.22, "volume_at_300_K_Å3_per_atom": 15.79, "density_at_300_K_g_per_cm3": 12.4, "static_bulk_modulus_GPa": 284, "bulk_modulus_at_0_K_GPa": 281, "bulk_modulus_at_300_K_GPa": 279, "heat_capacity_at_constant_pressure_at_300_K_J_per_K_mol_atoms": 23.7, "specific_heat_at_300_K_J_per_g_K": 0.201, "electrons_part_of_heat_capacity_J_per_K_mol_atoms": 0.4, "calculated_wavevectors": [{"at": "q = (1/2, 0, 0)", "percent_of_zone": 25.0, "modes_as_cm-1_and_gruneisen_parameter": [[78, 1.5], [78, 1.5], [145, 1.5], [174, 1.86], [174, 1.86], [188, 1.68], [198, 1.53], [198, 1.53], [219, 1.67], [244, 1.49], [245, 2.03], [245, 2.03]]}, {"at": "q = (1/2, 1/2, 0)", "percent_of_zone": 50.0, "modes_as_cm-1_and_gruneisen_parameter": [[108, 1.6], [123, 1.1], [154, 1.6], [174, 2.08], [184, 1.62], [200, 1.29], [201, 1.71], [217, 1.6], [227, 2.36], [236, 1.14], [242, 2.19], [251, 1.89]]}, {"at": "W", "percent_of_zone": 25.0, "modes_as_cm-1_and_gruneisen_parameter": [[137, 1.8], [137, 1.8], [141, 1.4], [170, 1.89], [175, 1.81], [186, 1.29], [191, 1.1], [191, 1.1], [233, 2.11], [233, 2.11], [253, 1.68], [260, 1.81]]}]}, "ground_state": {"method": "r²SCAN", "program": "our DFT code", "energy_above_hull_meV_per_atom": 1, "magnetic_order": "none"}, "repeats": [{"of": "quasi-harmonic phonons", "report": ["Thermal expansion, quasi-harmonic to first order, in VASP with r²SCAN: our DFT code's values, corrected by the difference between the two codes, each about its own structure, at 2 special wavevectors. At 300 K the mean linear coefficient is 4.8 × 10⁻⁶/K. At that temperature the mean Grüneisen parameter is 1.64, and the thermal pressure coefficient 4.09 MPa/K. From 300 to 1000 K the mean linear expansion averages 5.1 × 10⁻⁶/K. The bulk modulus at 300 K is 278.7 GPa. Any modes with a negative Grüneisen parameter cancel under 1% of what the rest adds.", "VASP ran the phonons at 2 special wavevectors, not at our DFT code's own set, and its values are our DFT code's, corrected by the difference between the two codes there."], "run_times": {"this_calculation": ["Our DFT code, r²SCAN single point, 8 runs (8 atoms): from 42 s (216 k-points) to 50 s (240 k-points) on 4 vCPUs (Intel Xeon), summing to 6.3 min."]}}], "notes_on_the_results": {"notes": ["The wavevectors were chosen by the learned potentials PET-OMAD and PET-MAD, which give 5.3 and 4.8 × 10⁻⁶/K for the mean coefficient at 300 K, on structures that the potentials relaxed and DFT didn't. In our tests such a set typically missed a denser one's mean coefficient by 1%, and one time in ten by 4%.", "No mode at these wavevectors has a negative Grüneisen parameter.", "In DFT the crystal has no imaginary mode at the wavevectors that were calculated for these numbers, near the volume that zero-point motion gives it. The electrons are smeared by 0.25 eV, which can hide an instability that comes from states near the Fermi level. The crystal is stable throughout the zone in the learned potentials PET-OMAD, PET-MAD and PET-OMat, on structures that the potentials relaxed and DFT didn't.", "A separate calculation of its harmonic spectrum, by frozen waves, found no imaginary mode at its own wavevectors."]}, "run_times": {"this_property": ["The learned potential PET-OMAD, relaxation, and quasi-harmonic phonons in supercells (4-atom unit cell): 37 s on 4 vCPUs (AMD EPYC).", "The learned potential PET-MAD, relaxation, and quasi-harmonic phonons in supercells (4-atom unit cell): 49 s on 4 vCPUs (AMD EPYC).", "The learned potential PET-OMat, relaxation, and quasi-harmonic phonons in supercells (4-atom unit cell): 35 s on 4 vCPUs (AMD EPYC).", "Our DFT code, r²SCAN single point, 6 runs (4 atoms, 13×13×13 k-mesh): 8 to 17 s each on 4 vCPUs (Intel Xeon), summing to 65 s.", "Our DFT code, r²SCAN single point, 10 runs (16 atoms): from 14 s (108 k-points) to 40 s (112 k-points) on 16 vCPUs (Intel Xeon), summing to 4.7 min.", "Together these used 87 vCPU-minutes."]}}